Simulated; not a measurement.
{"formula": "BaLa2Se4", "space_group": "I-42d", "property": "effective masses", "method": {"name": "r²SCAN+rVV10 without spin–orbit coupling or phonons, as the bare bands' conductivity masses, averaged over each edge's carriers at 300 K", "program": "The DFT code and BoltzTraP2 26.3.1", "known_error": "In our tests against HSE06 with spin–orbit coupling, r²SCAN's mean masses were 8% off for the electrons of 12 semiconductors and 13% off for the holes of nine, which were mostly too light."}, "notes": ["A carrier's mass is the harmonic mean over directions.", "The distance to the next band is the least at one k-point, among the states within 0.1 eV of the edge.", "Spin–orbit coupling splits a degenerate valence top, and can make the holes' density-of-states mass lighter.", "Coordinates of k are in the reciprocal axes of the conventional cell.", "The remaining notes are on the crystal's structure and ground state.", "The gap in r²SCAN+rVV10 is typically 20 to 30% too narrow, by our tests."], "caution": "Some of these results are doubtful; see the notes after them.", "structure": {"cell": {"a": 9.277, "c": 9.211}, "sites": [["Ba", "4a", 0, 0, 0], ["La", "8d", 0.373, 0.25, 0.125], ["Se", "16e", 0.0775, 0.1694, 0.3107]], "relaxed_in": "r²SCAN+rVV10", "starting_structure": "a calculated one from the Materials Project"}, "values": {"electron_mass_mₑ": 0.76, "electron_masses_by_direction_mₑ": {"in the ab plane": 0.73, "along c": 0.85}, "electron_density_of_states_mass_mₑ": 0.85, "effective_density_of_conduction_states_at_300_K_per_cm3": 2e+19, "conduction_bottom_at": "Γ", "distance_to_the_next_conduction_band_eV": 0.0, "hole_mass_mₑ": 1.0, "hole_masses_by_direction_mₑ": {"in the ab plane": 0.74, "along c": 5.4}, "hole_density_of_states_mass_mₑ": 3.0, "effective_density_of_valence_states_at_300_K_per_cm3": 1.3e+20, "valence_top_at": "zone-boundary point k = (1, 0, 0)", "distance_to_the_next_valence_band_eV": 0.0}, "ground_state": {"method": "r²SCAN+rVV10", "program": "dft", "energy_above_hull_meV_per_atom": 0, "magnetic_order": "none"}, "notes_on_the_results": {"notes": ["Two bands meet at the valence top.", "With spin–orbit coupling the valence top is at Γ, so the holes' masses may differ from these."]}, "run_times": {"this_property": ["r²SCAN+rVV10 single point with band energies (14 atoms, 3×3×3 k-mesh, bands at 18 k-points): 28 s on 4 vCPUs (AMD EPYC).", "r²SCAN+rVV10 single point with band energies, 5 runs (14 atoms, 3×3×3 k-mesh): from 36 s (bands at 112 k-points) to 72 s (bands at 320 k-points) on 16 vCPUs (AMD EPYC), summing to 4.5 min.", "BoltzTraP2, band interpolation and Boltzmann transport (14 atoms, 9 bands, 602 irreducible k-points): 12 s on 4 vCPUs (AMD EPYC).", "Together these used 74 vCPU-minutes."]}}